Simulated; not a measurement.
{"material": "amorphous Ge₃₈Sb₁₉S₄₃", "nominal_atomic_percent": {"Ge": 38.0, "S": 43.0, "Sb": 19.0}, "how_its_cells_were_made": "A learned potential (a NEP) cooled 6 melts of about 100 atoms (starting temperature 1200 K) at 0.7 K/ps, under 0.3 GPa, and another, PET-MAD, annealed them. VASP, in r²SCAN+rVV10 without spin, then relaxed each glass's atoms and volume at 0 K. The melts were cooled under a load, which was chosen to bring six trial glasses near their measured densities. So fast a quench leaves more disorder than a real glass has, and the composition may really crystallise or unmix.", "cells": 6, "density": {"method": "The volume that VASP's r²SCAN+rVV10 gave after the learned potential's quench.", "known_error": "It was about 4% under the measured density in 32 chalcogenide glasses and films.", "g_per_cm3": 4.23}, "thermal_conductivity": {"method": "Calculated by the harmonic theory of Allen and Feldman, in r²SCAN+rVV10 without spin, by our plane-wave PAW DFT code. That relaxed each cell's atoms again at its volume, to 0.003 eV/Å, and found its force constants by perturbation theory, at 300 eV and Γ. They were interpolated to 4×4×4 wavevectors. The long-ranged forces of the Born charges are left out in every cell, and the levels there are smeared by 0.05 eV. A mode's diffusivity sums its couplings to the others by the heat flux, and we gave that sum's delta function a Gaussian's standard deviation of 0.49 to 0.53 meV, which is four spacings of the lower half of the modes. The modes have Bose–Einstein statistics, and the structure is frozen at every temperature. Anharmonicity, the long free paths of sound waves, any electrons' heat and a film's interfaces are left out.", "known_error": "It usually reads low, and it failed its check on changes. For about 35 chalcogenide glasses and films at room temperature, it gave a median of about 0.75 of the measured value, and 0.6 to 1.15 for eight in ten. Most bulk selenides read about 0.7, as did Ge₂Sb₂Te₅, the best-measured film, while one laboratory's films and two Te-rich glasses mostly read high. It followed the changes among bulk Ge–Ga–Se glasses, but among like tellurides it did worse than assuming none. Other temperatures are unchecked, and many such glasses soften or crystallise below 600 K.", "numerical_tests": "In tests on about ten chalcogenide cells, another k-point moved the value at 300 K by up to 4%, and the recommended 500 eV by about 1% at most. Leaving out the Born charges' forces lowered it by 2 to 6%. VASP's force constants, with our own sum, gave 7% more in one cell. Twice the atoms moved GeSe₂'s by −1 ± 3%.", "at_300_k_w_per_m_k": 0.208, "its_standard_error_over_the_cells": 0.005, "by_cell_at_300_k_w_per_m_k": {"1": 0.216, "2": 0.227, "3": 0.193, "4": 0.199, "5": 0.207, "6": 0.207}, "thermal_diffusivity_at_300_k_mm2_per_s": 0.138, "by_temperature_w_per_m_k": {"100 K": 0.179, "150 K": 0.195, "200 K": 0.202, "250 K": 0.206, "300 K": 0.208, "400 K": 0.211, "500 K": 0.212, "600 K": 0.212}, "notes_on_the_results": {"cautions": ["Cell 3: Its response to a field was very uneven, or off by over 10% by the program's estimate, so it was run again without the field."]}}, "minimum_thermal_conductivity": {"method": "Cahill and Pohl's formula, for comparison, with the speeds of sound from Voigt's averages of VASP's r²SCAN+rVV10 elastic constants. For those a learned potential proposed how the ions follow a strain.", "known_error": "It reads high. For about 35 chalcogenides, the value at 300 K was a median 1.3 times the measured one, and 1.1 to 2.1 for eight in ten. Such cells' Young's moduli average about 14% under the measured ones, so the speeds are probably a little low.", "longitudinal_and_transverse_speeds_km_per_s": [3.16, 1.78], "at_300_k_w_per_m_k": 0.42, "at_high_temperature_w_per_m_k": 0.43}, "thermodynamics": {"method": "Our harmonic sums over the same r²SCAN+rVV10 modes of our DFT code, at constant volume.", "known_error": "They weren't checked against measurements. They leave out anharmonicity, expansion, the glass transition and the configurational entropy.", "heat_capacity_j_per_g_k": {"100 K": 0.236, "150 K": 0.295, "200 K": 0.328, "250 K": 0.346, "300 K": 0.357, "400 K": 0.369, "500 K": 0.375, "600 K": 0.379}, "vibrational_entropy_at_300_k_j_per_k_and_mole_of_atoms": 35.4, "zero_point_energy_mev_per_atom": 33.2}, "vibrations": {"method": "Our sums over the same harmonic r²SCAN+rVV10 modes and Allen–Feldman diffusivities of our DFT code, with the cells pooled. A participation ratio is 1 where all atoms share a mode's energy equally.", "known_error": "They weren't checked against measurements. In four cells of various glasses, VASP's wavenumbers agreed within about 5 cm⁻¹ (root mean square). So small a cell describes the lowest band poorly, and overstates a localised mode's participation ratio.", "columns": ["per cent of the modes", "their mean diffusivity in mm²/s", "per cent of the conductivity at 300 K", "their mean participation ratio at Γ"], "by_wavenumber_per_cm": {"0 to 50": [9.1, 0.419, 29.9, 0.36], "50 to 100": [21.6, 0.233, 39.1, 0.43], "100 to 150": [18.1, 0.131, 18.1, 0.37], "150 to 200": [13.6, 0.058, 5.8, 0.24], "200 to 250": [8.7, 0.025, 1.5, 0.1], "250 to 300": [9.2, 0.035, 2.2, 0.11], "300 to 350": [10.5, 0.032, 2.2, 0.11], "350 to 400": [7.9, 0.022, 1.1, 0.08], "400 to 450": [1.3, 0.008, 0.1, 0.04]}}, "run_times": ["r²SCAN+rVV10 relaxation, perturbation theory and Allen–Feldman sums in our DFT code, 6 runs (97 to 103 atoms): 479 to 730 s each on 16 vCPUs (AMD EPYC).", "r²SCAN+rVV10 relaxation, perturbation theory with a field and Allen–Feldman sums in our DFT code (97 atoms): 517 s on 16 vCPUs (AMD EPYC)."]}